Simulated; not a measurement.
{"formula": "K2PbHgF6", "space_group": "P4mm", "property": "spin–orbit splittings at the band edges", "method": {"name": "r²SCAN with spin–orbit coupling", "program": "dft", "known_error": "In our tests on 11 semiconductors with no atom heavier than tellurium, r²SCAN's split-off energies were typically 5% under the measured ones (in Carrier and Wei, arXiv:cond-mat/0403409), while its gaps are usually too narrow, and its spin splittings have had only one test against measurement (Sakano et al., arXiv:1205.3005)."}, "notes": ["The bands, and so the gap, were made self-consistent with spin–orbit coupling, with no atom moved.", "Coordinates of k are in the reciprocal axes of the conventional cell.", "The remaining notes are on the crystal's structure and ground state.", "Without spin–orbit coupling, the gap in r²SCAN of a halide of Tl or Pb is typically about 10% too narrow."], "values": {"r²SCAN_gap_without_the_coupling_eV": 2.16, "r²SCAN_gap_with_the_coupling_eV": 2.11, "valence_top_at": "A", "conduction_bottom_at": "near k = (0.48, 0, 0)", "valence_spin_splitting_meV": 0, "valence_spin_splitting_coefficient_α_eV_Å": "under 0.05", "conduction_spin_splitting_meV": 9, "conduction_spin_splitting_coefficient_α_eV_Å": 0.22}, "structure": {"cell": {"a": 6.432, "c": 4.821}, "sites": [["K", "2c", 0.5, 0, 0], ["Pb", "1a", 0, 0, 0.4277], ["Hg", "1b", 0.5, 0.5, 0.3952], ["F", "1a", 0, 0, 0.9557], ["F", "1b", 0.5, 0.5, 0.8686], ["F", "4d", 0.2544, 0.2544, 0.3163]], "relaxed_in": "r²SCAN", "starting_structure": "a calculated one from the Alexandria database"}, "ground_state": {"method": "r²SCAN", "program": "dft", "energy_above_hull_meV_per_atom": 75, "magnetic_order": "none"}, "notes_on_the_results": {"notes": ["Without the coupling, neither edge is a threefold level that lies clear of the other bands, so no split-off energy is given.", "Spins at the valence edge: the band's two branches lie within 1 meV of each other. Near A they have no splitting that is linear in k, or one with a coefficient under 0.05 eV Å. The fit gives about 0.046, which is too small to be resolved here.", "Spins at the conduction edge: the band's two branches lie 9.1 meV apart. The edge lies 0.020 Å⁻¹ from X, where time reversal makes them meet, and 1.7 meV lower than the band there. Near X they part by 2αk, with a linear coefficient α of 0.22 eV Å along [1 0 0] and next to nothing across it. The spins keep mostly to one axis, along [0 1 0]. Their component along it makes up 100% of their squared length, with each direction of k weighted by its splitting squared. The points that are equivalent to it, or nearly, have other axes, and over them all the share is 50%. Rashba's pattern makes up 50% of the spins' squared length, with the same weights."]}, "run_times": {"this_property": ["r²SCAN+SOC single point with band energies (10 atoms, 48 k-points, with a search for the band edges over many further k-points): 22 s on 16 vCPUs (Intel Xeon)."]}}